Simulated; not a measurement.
{"material": "amorphous Si₈₀B₂₀ oxynitride with 26% N", "nominal_atomic_percent": {"B": 7.46, "N": 16.3, "O": 46.4, "Si": 29.83}, "how_its_cells_were_made": "The learned potential PET-MAD-S 1.6 cooled 6 melts of about 101 atoms (starting temperature 4300 to 4500 K) at 120 K/ps, with its pressure corrected to DFT's, to 45% of their starting temperature, and then to 300 K in a few ps. VASP, in r²SCAN+rVV10 without spin, then relaxed each glass's atoms and volume at 0 K. Springs kept the hot anions from pairing. So fast a quench leaves more disorder than a real glass has, and the composition may really crystallise or unmix.", "caution": "Some of these results are doubtful; see the notes after them.", "cells": 6, "density": {"method": "The volume that VASP's r²SCAN+rVV10 gave after the learned potential's quench.", "known_error": "It was 4% from the measured density (root mean square) in 45 oxide glasses and dense films.", "caution": "Some of these results are doubtful; see the notes after them.", "g_per_cm3": 2.31, "notes_on_the_results": {"caution": ["In cells 5 and 6, 8.5 to 8.7% of the volume lies over 2.2 Å from any atom, where another cell of this glass has 2%. Such holes can put the density, the conductivity and the dielectric constants far under a dense film's."]}}, "thermal_conductivity": {"method": "Calculated by the harmonic theory of Allen and Feldman, in r²SCAN+rVV10 without spin, by our plane-wave PAW DFT code. That relaxed each cell's atoms again at its volume, to 0.003 eV/Å, and found its force constants by perturbation theory, at 500 eV and Γ. They were interpolated to 4×4×4 wavevectors, with the long-ranged forces of the Born charges. A mode's diffusivity sums its couplings to the others by the heat flux, and we gave that sum's delta function a Gaussian's standard deviation of 1.7 meV, which is four spacings of the lower half of the modes. The modes have Bose–Einstein statistics, and the structure is frozen at every temperature. Anharmonicity, the long free paths of sound waves, any electrons' heat and a film's interfaces are left out.", "known_error": "It usually reads low, and it failed its check on films. For about 55 bulk oxide glasses at room temperature, it gave a median 0.8 of the measured value, and 0.65 to 1.1 for eight in ten. About a quarter of those were measured as diffusivities, which we multiplied by our own heat capacities. For 19 oxide and nitride films the median was 0.8 too, but that range was 0.5 to 1.6, and it predicted the changes between one laboratory's films no better than assuming none. In–Zn and In–Ga–Zn oxides read 0.45 to 0.75, and no oxide of Hf or Zr could be checked. Other temperatures are nearly unchecked, and the cold values can be much lower still, as Si₃N₄'s was at 100 K.", "numerical_tests": "In tests on three to fourteen oxide cells each, other k-points, a higher cutoff or HSE06 moved the value at 300 K by under 2%. Twice the atoms moved Al₂O₃'s by 2%, and SiO₂'s by −1 ± 8%. VASP's force constants, with our own sum, agreed within 3% in two cells.", "at_300_k_w_per_m_k": 0.895, "its_standard_error_over_the_cells": 0.03, "by_cell_at_300_k_w_per_m_k": {"1": 0.9, "2": 0.993, "3": 0.856, "4": 0.958, "5": 0.857, "6": 0.807}, "thermal_diffusivity_at_300_k_mm2_per_s": 0.524, "by_temperature_w_per_m_k": {"100 K": 0.401, "150 K": 0.584, "200 K": 0.718, "250 K": 0.818, "300 K": 0.895, "400 K": 1.0, "500 K": 1.07, "600 K": 1.11}}, "minimum_thermal_conductivity": {"method": "Cahill and Pohl's formula, for comparison, with the speeds of sound from Voigt's averages of VASP's r²SCAN+rVV10 elastic constants. For those a learned potential proposed how the ions follow a strain.", "known_error": "For about 75 oxides and nitrides, the value at 300 K was a median 1.0 times the measured one, and 0.7 to 1.6 for eight in ten. Such cells' Young's moduli average about a fifth under the measured ones, so the speeds are probably a tenth low.", "longitudinal_and_transverse_speeds_km_per_s": [6.76, 3.91], "at_300_k_w_per_m_k": 1.2, "at_high_temperature_w_per_m_k": 1.4}, "thermodynamics": {"method": "Our harmonic sums over the same r²SCAN+rVV10 modes of our DFT code, at constant volume.", "known_error": "They weren't checked against measurements. They leave out anharmonicity, expansion, the glass transition and the configurational entropy.", "heat_capacity_j_per_g_k": {"100 K": 0.237, "150 K": 0.389, "200 K": 0.523, "250 K": 0.639, "300 K": 0.739, "400 K": 0.895, "500 K": 1.0, "600 K": 1.08}, "vibrational_entropy_at_300_k_j_per_k_and_mole_of_atoms": 12.4, "zero_point_energy_mev_per_atom": 112.0}, "vibrations": {"method": "Our sums over the same harmonic r²SCAN+rVV10 modes and Allen–Feldman diffusivities of our DFT code, with the cells pooled. A participation ratio is 1 where all atoms share a mode's energy equally.", "known_error": "They weren't checked against measurements. In four cells of various glasses, VASP's wavenumbers agreed within about 5 cm⁻¹ (root mean square). So small a cell describes the lowest band poorly, and overstates a localised mode's participation ratio.", "columns": ["per cent of the modes", "their mean diffusivity in mm²/s", "per cent of the conductivity at 300 K", "their mean participation ratio at Γ", "per cent of the infrared intensity at Γ, by the Born charges of every cell"], "by_wavenumber_per_cm": {"0 to 100": [4.2, 0.986, 13.9, 0.41, 0.0], "100 to 200": [9.9, 0.767, 24.8, 0.47, 0.1], "200 to 300": [11.3, 0.62, 21.2, 0.46, 0.6], "300 to 400": [12.1, 0.515, 16.9, 0.47, 2.9], "400 to 500": [10.9, 0.374, 9.6, 0.45, 6.7], "500 to 600": [6.2, 0.327, 4.0, 0.39, 2.8], "600 to 700": [6.9, 0.31, 3.4, 0.29, 3.7], "700 to 800": [7.2, 0.287, 2.7, 0.31, 5.3], "800 to 900": [7.3, 0.181, 1.3, 0.25, 12.1], "900 to 1000": [5.9, 0.134, 0.6, 0.16, 15.7], "1000 to 1100": [6.6, 0.21, 0.8, 0.18, 22.9], "1100 to 1200": [5.7, 0.249, 0.6, 0.18, 10.0], "1200 to 1300": [2.7, 0.154, 0.1, 0.08, 5.4], "1300 to 1400": [1.7, 0.152, 0.1, 0.05, 6.2], "1400 to 1500": [0.9, 0.101, 0.0, 0.05, 2.9], "1500 to 1600": [0.2, 0.035, 0.0, 0.02, 0.6], "1600 to 1700": [0.1, 0.009, 0.0, 0.02, 0.1], "1800 to 1900": [0.2, 0.019, 0.0, 0.02, 0.9], "1900 to 2000": [0.1, 0.032, 0.0, 0.02, 0.4], "2000 to 2100": [0.1, 0.025, 0.0, 0.02, 0.4]}}, "dielectric_response": {"method": "Perturbation theory in r²SCAN+rVV10 by our DFT code, on a shifted 2×2×2 mesh, with the ions' part from the harmonic modes at Γ. One soft mode can dominate that part in a cell, so these are medians over every cell.", "known_error": "These weren't themselves checked against measurements. In 356 oxide cells both constants were a median 2% above those of a method in VASP, whose static constant erred by about 25% against measured oxides. That one was 1.6 to 1.8 times too high for five of nine films with much La or Zr, and only 0.4 to 0.6 of the four highest measured constants, those of Nb₂O₅, SrTa₂O₆, LaLuO₃ and a bismuth borate.", "electronic_dielectric_constant": 2.5, "static_dielectric_constant": 4.44, "mean_born_charges_e": {"B": 2.06, "N": -1.97, "O": -1.68, "Si": 3.17}}, "notes_on_the_results": {"caution": ["In these cells, as last relaxed in r²SCAN+rVV10 by our DFT code, boron has only two neighbours within 2 Å at 5 of 45 sites. The learned potential's fast quench often leaves such atoms, which a real glass needn't have. In r²SCAN+rVV10, cells with them typically have a harmonic mode at 1,800 to 2,100 cm⁻¹, which cells without them lack."]}, "run_times": ["r²SCAN+rVV10 relaxation, perturbation theory with a field and Allen–Feldman sums in our DFT code, 6 runs (99 to 102 atoms): 330 to 440 s each on 16 vCPUs (AMD EPYC)."]}